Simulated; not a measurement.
{"formula": "AlAsO3", "space_group": "R-3", "property": "Seebeck coefficient against doping and temperature", "of": {"carriers": "holes"}, "method": {"name": "Boltzmann equation at a constant relaxation time, on HSE06's bands with spin–orbit coupling, as our own script fitted them to its levels and r²SCAN's", "program": "The DFT code and BoltzTraP2 26.3.1", "known_error": "In our only tests with gaps over 1 eV in r²SCAN, on three oxides and TiCoSb, whose gaps reach 2.2 eV, it fell short of all 14 measured coefficients, typically by a third."}, "notes": ["BoltzTraP2 interpolated the bands from 256 k-points that symmetry leaves distinct, and misses further points near the edges by about 1 meV.", "Each mass is that of one parabolic band with as many holes and the same conductivity or Seebeck coefficient.", "The values without an axis are for grains of all orientations side by side.", "While one sign of carrier conducts, the coefficient depends on how the relaxation time changes with energy, and not on its length. The second set of values has scattering in proportion to the density of states, which in doped crystals missed measurements by more, nearly always falling short, and sometimes had the wrong sign.", "The highest power factor is sought among the dopings of 10¹⁷ to 10²¹ per cm³ that give the coefficient the carriers' own sign, and leave the Fermi level within 0.5 eV of the gap.", "Doping only moves the Fermi level in the static crystal's bands, which is crude at 10²¹ per cm³. Phonon drag and polarons are left out, and whether the crystal can be so doped or so heated isn't calculated.", "The remaining notes are on the crystal's structure and ground state.", "The gap in r²SCAN+rVV10 is typically 20 to 30% too narrow, by our tests."], "values": {"net_doping_per_cm3": [1e+18, 1e+19, 1e+20, 1e+21], "seebeck_coefficient_microvolt_per_K": {"300 K": [493, 298, 126, 36], "600 K": [591, 393, 206, 72], "900 K": [652, 455, 262, 107]}, "seebeck_coefficient_with_scattering_by_density_of_states_microvolt_per_K": {"300 K": [436, 242, 80, -6], "600 K": [525, 328, 142, 9], "900 K": [580, 382, 189, 31]}, "seebeck_coefficient_by_axis_microvolt_per_K": {"a": {"300 K": [495, 300, 128, 42], "600 K": [596, 399, 212, 80], "900 K": [660, 462, 270, 113]}, "c": {"300 K": [486, 291, 117, -13], "600 K": [568, 370, 179, 9], "900 K": [615, 417, 222, 55]}}, "conductivity_over_relaxation_time_1e18_per_ohm_m_s": {"300 K": [0.027, 0.27, 2.5, 16], "600 K": [0.024, 0.23, 2.2, 15], "900 K": [0.02, 0.2, 1.9, 14]}, "conductivity_over_relaxation_time_by_axis_1e18_per_ohm_m_s": {"a": {"300 K": [0.032, 0.32, 3.0, 22], "600 K": [0.029, 0.29, 2.7, 20], "900 K": [0.025, 0.24, 2.4, 18]}, "c": {"300 K": [0.017, 0.17, 1.5, 5.7], "600 K": [0.013, 0.13, 1.2, 4.9], "900 K": [0.0096, 0.096, 0.88, 4.2]}}, "fermi_level_below_the_valence_band_top_eV": {"300 K": [-0.08, -0.02, 0.07, 0.27], "600 K": [-0.23, -0.11, 0.03, 0.25], "900 K": [-0.4, -0.22, -0.03, 0.22]}, "conductivity_mass_in_electron_masses": {"300 K": [1.0, 1.0, 1.1, 1.7], "600 K": [1.2, 1.2, 1.3, 1.9], "900 K": [1.4, 1.4, 1.5, 2.1]}, "seebeck_mass_in_electron_masses": {"300 K": [1.0, 1.0, 1.0, 1.2], "600 K": [1.1, 1.1, 1.1, 1.2], "900 K": [1.1, 1.1, 1.2, 1.3]}, "highest_power_factor_over_relaxation_time_1e10_W_per_m_K2_s": {"300 K": 4.0, "600 K": 10, "900 K": 17}, "doping_at_that_power_factor_per_cm3": {"300 K": 8e+19, "600 K": 2e+20, "900 K": 4e+20}, "seebeck_coefficient_at_that_power_factor_microvolt_per_K": {"300 K": 138, "600 K": 144, "900 K": 153}, "gap_of_these_bands_eV": 5.11}, "structure": {"cell": {"a": 4.748, "c": 18.953}, "sites": [["Al", "6c", 0, 0, 0.1668], ["As", "6c", 0, 0, 0.4013], ["O", "18f", 0.0004, 0.3375, 0.5548]], "relaxed_in": "r²SCAN+rVV10", "starting_structure": "a calculated one from the Alexandria database"}, "ground_state": {"method": "r²SCAN+rVV10", "program": "dft", "energy_above_hull_meV_per_atom": 1, "magnetic_order": "none"}, "notes_on_the_results": {"notes": ["The bands are r²SCAN's, corrected by a fit to HSE06's own levels at 48 k-points. Near the edges the fit misses a point that is left out of it by about 1 meV, on average.", "The bands have a gap of 5.11 eV, against a gap of 4.29 eV in r²SCAN with spin–orbit coupling.", "Within 0.3 eV of their top, the valence bands have maxima at Γ (one valley)."]}, "run_times": {"this_property": ["r²SCAN single point, 2 runs (10 atoms): 5 s (81 k-points) and 9 s (320 k-points) on 4 vCPUs (AMD EPYC).", "r²SCAN single point with band energies, 3 runs (10 atoms, 81 k-points): from 7 s (bands at 33 k-points) to 11 s (bands at 99 k-points) on 4 vCPUs (AMD EPYC), summing to 25 s.", "r²SCAN+SOC single point with band energies, 4 runs (10 atoms, 81 k-points): from 7 s (bands at 9 k-points) to 17 s (bands at 125 k-points) on 16 vCPUs (AMD EPYC), summing to 47 s.", "Gaussian-process model of a hybrid's correction to the bands, 3 runs: 1 s each on 4 vCPUs (Intel Xeon), summing to 3 s.", "HSE06+SOC single point with band energies, 2 runs (10 atoms, 49 k-points, light settings): 55 s (bands at 17 k-points) and 56 s (bands at 22 k-points) on 16 vCPUs (AMD EPYC).", "BoltzTraP2, band interpolation and Boltzmann transport (10 atoms, 5 bands, 256 irreducible k-points): 4 s on 4 vCPUs (Intel Xeon).", "BoltzTraP2, band interpolation and search for valleys (10 atoms, 5 bands, 256 irreducible k-points): 2 s on 4 vCPUs (Intel Xeon).", "Together these used 45 vCPU-minutes."]}}